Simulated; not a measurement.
{"formula": "GeS2", "space_group": "P4_2/nmc", "property": "point defect", "of": {"defect": "Ge on S's site"}, "method": {"name": "HSE06 supercell at one k-point, with the atoms held where r²SCAN+rVV10 left them after a search in PBEsol, and corrected for its size", "program": "VASP 6.6.1, with our DFT code for the band gap and the permittivities, and pydefect 0.10.1 for the correction"}, "notes": ["Charges from 0 to −2 were calculated, in a supercell of 48 atoms whose images lie 9.8 Å apart. There, at one mean-value k-point, away from Γ, VASP relaxed ten defect structures with PBEsol, and then, with r²SCAN+rVV10, the best at each charge that the defect held. A relaxation stops, often at its first step in the second functional, once it is predicted to gain under 4 meV more in the first or 8 meV in the second, and that gain is counted. One that runs out of steps may have up to 50 meV left. The size correction (after Kumagai and Oba) uses a static permittivity of 5.2 to 10.1 by axis.", "Only the nearest neighbours are listed, so longer bonds may be left out.", "The remaining notes are on the crystal's structure and ground state.", "A real form can lie above another if it is made at high pressure or temperature. DFT can also misrank two forms, as r²SCAN puts rutile above anatase, and hcp Co above bcc.", "The gap in r²SCAN+rVV10 is typically 20 to 30% too narrow, by our tests."], "caution": "Some of these results are doubtful; see the notes after them.", "values": {"host_band_gap_eV": 2.26, "stable_charges": [0], "further_charges_may_be_stable": true, "transition_levels": []}, "structure": {"origin_choice": 2, "cell": {"a": 3.476, "c": 11.006}, "sites": [["Ge", "2a", 0.75, 0.25, 0.75], ["S", "4d", 0.25, 0.25, 0.1221]], "relaxed_in": "r²SCAN+rVV10", "starting_structure": "a calculated one from the Materials Project"}, "ground_state": {"method": "r²SCAN+rVV10", "program": "our DFT code", "energy_above_hull_meV_per_atom": 26, "magnetic_order": "none"}, "notes_on_the_results": {"notes": ["VASP then ran HSE06 on three of the defect's structures and on the perfect cell, with the atoms held. Those are the states that were stable in r²SCAN or might become so, and the hybrid hasn't tested any other charge. The valence-band top is the perfect cell's highest level, moved by r²SCAN's step from its k-point to the true top, and the gap of 2.3 eV is HSE06's by our DFT code.", "The defect is neutral at every Fermi level, with no level found in the gap. No positive state was found to be stable in the gap. No negative state was found to be stable in the gap (though the crossing (0/−1) lies only 0.18 eV inside the conduction band).", "Counting from the valence-band top, the study from r²SCAN+rVV10's energies, in the same gap, has (0/−2) at 2.26 eV.", "At a charge of 0, it has 1 S at 2.48 Å and 2 Ge at 2.52 Å, where S had 2 Ge at 2.24 Å, and lies 0.7 Å off the site.", "No run was made at a positive charge, since the search stops where PBEsol shows no level of the defect's own for more holes, so such a state isn't ruled out. Not every starting structure settled in the search for a distortion that traps a hole at a charge of −2, so a lower state at a charge of −1 may have been missed.", "The remaining notes are on the crystal's structure and ground state.", "The crystal lies 26 meV per atom above another structure of this formula, a measured one (COD 1528803) in space group I-42d, whose strongest bonds, judged by their lengths, form a three-dimensional network."], "on_the_method": {"known_error": "This sort of defect wasn't checked systematically, but donors' levels deeper than 0.1 eV were 0.3 eV from measured ones on average, and anion vacancies' 0.5 eV."}}, "run_times": {"this_property": ["Our DFT code, r²SCAN single point, 2 runs (6 atoms): 6 s (64 k-points) and 7 s (288 k-points) on 4 vCPUs (AMD EPYC).", "Our DFT code, r²SCAN single point with band energies, 2 runs (6 atoms, 64 k-points): 7 s (bands at 21 k-points) and 8 s (bands at 67 k-points) on 4 vCPUs (AMD EPYC).", "Our DFT code, HSE06 single point with band energies (6 atoms, 98 k-points, bands at 4 k-points): 30 s on 16 vCPUs (AMD EPYC).", "Our DFT code, r²SCAN single point with band energies (6 atoms, 144 k-points, bands at 4 k-points): 6 s on 4 vCPUs (AMD EPYC).", "Our DFT code, r²SCAN DFPT Γ-point phonons, permittivity and Born charges with their ground state (6 atoms, 128 k-points, 432-point k-mesh for the density and further k-points of its own for the field's response): 29 s on 16 vCPUs (AMD EPYC).", "pydefect, finite-size charge corrections, 11 runs: 2 to 3 s each on 4 vCPUs, summing to 28 s.", "Its runs, timed or not, include those on the perfect crystal, and the semilocal search for the defect's structures."]}}